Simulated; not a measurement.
{"formula": "C10H14N8O5", "space_group": "Pmmn", "property": "effective masses", "method": {"name": "r²SCAN+rVV10 without spin–orbit coupling or phonons, as the bare bands' conductivity masses, averaged over each edge's carriers at 300 K", "program": "The DFT code and BoltzTraP2 26.3.1"}, "notes": ["A carrier's mass is the harmonic mean over directions.", "The distance to the next band is the least at one k-point, among the states within 0.1 eV of the edge.", "Coordinates of k are in the reciprocal axes of the conventional cell.", "The remaining notes are on the crystal's structure and ground state.", "In a crystal of molecules, the gap in r²SCAN+rVV10 was typically 35 to 45% narrower than by G₀W₀ in our tests."], "values": {"electron_mass_mₑ": 5.3, "electron_masses_by_direction_mₑ": {"along c": 2.2, "along a": 15, "along b": 20}, "electron_density_of_states_mass_mₑ": 7.4, "effective_density_of_conduction_states_at_300_K_per_cm3": 5e+20, "conduction_bottom_at": "zone-boundary point k = (0, 0, 0.5)", "distance_to_the_next_conduction_band_eV": 0.0, "hole_mass_mₑ": 3.0, "hole_masses_by_direction_mₑ": {"along b": 2.0, "along c": 3.7, "along a": 4.4}, "hole_density_of_states_mass_mₑ": 4.6, "effective_density_of_valence_states_at_300_K_per_cm3": 2.5e+20, "valence_top_at": "Γ", "distance_to_the_next_valence_band_eV": 0.0}, "structure": {"origin_choice": 2, "cell": {"a": 10.173, "b": 11.912, "c": 4.895}, "sites": [["C", "4e", 0.25, 0.0163, 0.088], ["C", "4e", 0.25, 0.5921, 0.9069], ["C", "4f", 0.579, 0.25, 0.1309], ["C", "8g", 0.0648, 0.591, 0.1914], ["H", "4e", 0.25, 0.0941, 0.9714], ["H", "4e", 0.25, 0.5758, 0.687], ["H", "4f", 0.0274, 0.25, 0.1017], ["H", "4f", 0.1748, 0.25, 0.5519], ["H", "4f", 0.5999, 0.25, 0.3501], ["H", "8g", 0.1032, 0.057, 0.4015], ["O", "2a", 0.25, 0.25, 0.4305], ["O", "8g", 0.0384, 0.1223, 0.7002], ["N", "8g", 0.1297, 0.6481, -0.0119], ["N", "8g", 0.1313, 0.4955, 0.2462]], "relaxed_in": "r²SCAN+rVV10", "starting_structure": "a measured one from the Crystallography Open Database"}, "ground_state": {"method": "r²SCAN+rVV10", "program": "dft", "energy_above_hull_meV_per_atom": 114, "magnetic_order": "none"}, "notes_on_the_results": {"notes": ["The valence band comes within 0.02 eV of its top at the zone-boundary point k = (0, 0, 0.5) too.", "The remaining notes are on the crystal's structure and ground state.", "Its volume ends 5% smaller than in the measured structure from which it began. The calculation leaves out thermal and zero-point expansion."], "on_the_method": {"known_error": "We have no test on crystals of molecules or on bands as narrow as its electrons' and holes', whose masses depend strongly on the functional, and whose real carriers often hop as small polarons."}}, "run_times": {"this_property": ["r²SCAN+rVV10 single point with band energies, 7 runs (74 atoms, 16 k-points): from 10 s (bands at 1 k-point) to 82 s (bands at 156 k-points) on 16 vCPUs (Intel Xeon), summing to 5.8 min.", "BoltzTraP2, band interpolation and Boltzmann transport (74 atoms, 8 bands, 396 irreducible k-points): 8 s on 4 vCPUs (AMD EPYC).", "Together these used 93 vCPU-minutes."]}}